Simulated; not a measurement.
{"material": "amorphous SiO₂/largely crystalline HfO₂ with an oxide layer of 75% Tl and 25% La", "family": "dipole layers between amorphous silica and largely crystalline hafnia", "design": {"dopant": "Tl", "codopant": "La", "share": 25}, "added_cations_1e14_per_cm2": {"La": 1.81, "Tl": 5.44}, "method": "Learned potentials made this structure. NEP89 quenched the two films, and PET-MAD relaxed them, and then, with every mass set to 25 u, melted the middle of the stack at 5000 K, held it at 3200 K for 4.5 ps, cooled it to 1400 K in 9 ps and then to 100 K, and relaxed it. r²SCAN at 500 eV (PAW, Γ point, dipole correction) then relaxed it for up to 12 steps, towards 0.12 eV/Å. Atoms tagged 0 stayed where the potentials put them, and those tagged 2 moved as one body. The undoped stacks' and crystalline oxides' values were calculated beforehand in the DFT code, with the same PAW files. A threshold shift is the vacuum step of a blank, which is the same stack with a layer of HfO₂, less this stack's.", "check_against_measurements": "This method missed its check: for six elements, differences between mean shifts were 0.32 V off, where 0.25 was allowed and predicting no change gives 0.44. That supports a large change's direction, and not its size. The other quantities are unchecked. No measured shift was compared for Tl.", "limits": "There is no silicon channel, gate metal or fixed charge, and the layer was put at the interface by hand. The potentials have no explicit long-range electrostatics. PET-MAD's energies favour large dipoles more than r²SCAN's do, so it probably exaggerates differences between layers. The slab's free faces can set its gap. The melt's height is fixed by an assumed volume for each oxide, which the added thickness mostly repeats.", "note": "This is one small glass. Its step scatters from glass to glass by 0.6 to 1.2 V, depending on the layer, so only the mean of many is a prediction. A state's shares are as the DFT code divides it among the atoms, and another division would give other shares.", "zero_of_the_shifts": "The blank only adds HfO₂ to HfO₂, which should shift nothing, yet its vacuum step lies 0.26 ± 0.05 V from that of the stack with no layer, for an unknown cause. So the zero of these shifts is unsure by about that much, and those from the blank were mostly more negative than the measured ones.", "threshold_shift_of_all_cells_V": {"mean": -1.09, "standard_error": 0.087, "cells": 125, "mean_from_the_stack_with_no_layer": -0.82}, "r2SCAN": {"vacuum_step_hafnia_less_silica_eV": -0.735, "slab_gap_eV": 2.641, "highest_filled_state_shares": {"Si": 0.07, "O": 0.93, "Hf": 0.0, "Tl": 0.0, "La": 0.0}, "lowest_empty_state_shares": {"Si": 0.01, "O": 0.32, "Hf": 0.02, "Tl": 0.63, "La": 0.02}, "threshold_shift_V": -0.661, "largest_force_left_eV_per_angstrom": 0.117, "dopants": {"La": {"effective_coordination_number": 6.2, "oxygen_bond_angstrom": 2.464, "share_of_its_oxygens_on_Si": 0.08, "share_of_its_oxygens_on_Hf": 0.92}, "Tl": {"effective_coordination_number": 2.77, "oxygen_bond_angstrom": 2.588, "share_of_its_oxygens_on_Si": 0.53, "share_of_its_oxygens_on_Hf": 0.53}}, "Si_O_Si_bridges": 46, "oxygens_on_one_Si": 4, "O_O_bonds": 0}, "structure_from_the_learned_potentials": {"cell_angstrom": [10.5, 10.5, 29.0], "elements": "Si O O Si O O O O O O O O O O Si O O O O Si O Si O Si O O O Si O O Si O Si Si O O O O O Si O O Si Si Si Si Si O O O O O O Si Si O O O Si Si Si Si O O O O O O Si Si O O O O Hf O O Hf Hf O O Hf O O O O O Hf Hf O O Hf Hf O O Hf O O O O O Hf O O O Hf Hf Hf O O Hf O O O Hf O O O O O O O O Hf O Hf Hf Hf Hf O O O O O O O O Hf Hf Hf Hf O O O Tl O O La Tl Tl O O La O O Tl Tl Tl", "tags": "10011111001101001000000010101101100110010001010000011001001111001111100122122122222111111222112121112121222112121222112211221121211122121222111111111111111111", "positions_angstrom": [[5.435, 5.041, 9.794], [6.033, 1.217, 6.206], [3.886, 8.082, 8.522], [2.974, 3.274, 10.896], [1.651, 0.771, 12.567], [0.637, 6.327, 11.785], [0.072, 0.807, 9.149], [6.757, 4.206, 10.363], [4.447, 2.524, 7.932], [1.002, 2.716, 5.169], [3.501, 2.688, 12.319], [8.072, 2.035, 11.339], [8.086, 0.843, 7.892], [1.514, 7.779, 9.683], [3.244, 1.565, 8.462], [6.092, 9.52, 7.738], [1.528, 3.938, 11.195], [9.304, 9.105, 7.941], [6.905, 5.936, 5.934], [1.547, 9.244, 5.773], [5.449, 5.414, 8.185], [9.769, 4.477, 8.402], [0.288, 3.91, 7.301], [2.596, 6.413, 5.896], [6.923, 10.403, 12.259], [10.462, 9.365, 5.494], [8.465, 10.108, 10.207], [6.982, 0.121, 6.908], [4.803, 5.869, 13.255], [4.063, 4.288, 10.256], [2.14, 1.703, 5.784], [9.299, 4.358, 11.513], [4.654, 6.895, 12.054], [4.805, 9.402, 8.709], [7.857, 9.764, 5.84], [8.892, 3.355, 9.15], [5.408, 8.294, 12.491], [8.753, 5.523, 7.711], [1.642, 5.239, 5.298], [3.164, 1.186, 12.939], [5.622, 3.816, 6.033], [9.032, 7.354, 5.877], [8.516, 5.862, 6.147], [8.335, 0.435, 11.603], [4.952, 2.414, 6.382], [0.597, 10.089, 12.984], [9.152, 8.893, 6.305], [4.192, 6.049, 5.876], [2.104, 0.169, 5.232], [2.278, 7.878, 5.191], [9.487, 4.816, 5.286], [2.838, 1.99, 9.945], [0.868, 8.856, 11.943], [5.515, 5.344, 6.549], [2.284, 7.912, 8.273], [5.39, 9.545, 10.21], [2.138, 6.531, 7.451], [2.01, 1.713, 7.42], [9.272, 0.1, 8.783], [1.58, 7.592, 11.287], [0.27, 4.934, 11.045], [8.214, 3.467, 10.61], [3.814, 0.082, 8.3], [1.738, 9.137, 7.376], [0.096, 5.327, 9.491], [9.562, 0.141, 12.633], [5.402, 6.432, 10.646], [4.266, 0.177, 12.295], [5.493, 9.764, 11.809], [0.465, 4.179, 5.711], [3.65, 2.209, 5.434], [0.845, 9.531, 14.468], [7.256, 10.168, 23.765], [2.008, 3.157, 23.782], [2.248, 8.408, 19.764], [2.008, 10.161, 23.77], [4.452, 6.654, 23.831], [4.827, 10.062, 18.503], [5.88, 3.157, 22.291], [9.696, 3.161, 23.828], [7.256, 3.164, 23.758], [0.635, 10.162, 22.298], [9.697, 6.664, 23.822], [1.475, 2.969, 16.149], [6.152, 6.658, 20.118], [0.995, 8.555, 18.156], [3.769, 4.657, 18.653], [7.64, 4.983, 19.572], [7.565, 1.409, 19.632], [2.008, 6.664, 23.78], [4.452, 3.152, 23.826], [0.638, 3.163, 22.307], [2.133, 5.062, 19.728], [6.239, 5.009, 18.052], [10.021, 4.912, 22.013], [7.508, 8.381, 19.659], [2.044, 8.409, 21.818], [3.39, 10.18, 19.943], [6.154, 1.314, 18.106], [0.823, 10.157, 20.196], [7.292, 8.411, 21.813], [10.147, 6.721, 18.18], [10.019, 8.413, 22.007], [8.612, 3.171, 19.667], [2.047, 4.914, 21.825], [8.55, 8.412, 23.395], [3.3, 1.404, 23.403], [5.155, 3.265, 18.246], [3.385, 6.699, 19.992], [7.294, 4.919, 21.809], [2.113, 1.28, 19.713], [4.451, 10.154, 23.829], [6.079, 3.12, 20.098], [9.697, 10.162, 23.821], [8.547, 1.412, 23.392], [7.291, 1.412, 21.807], [1.163, 0.933, 17.952], [8.692, 6.704, 19.832], [10.02, 1.415, 22.008], [4.764, 1.405, 22.007], [3.585, 8.379, 18.242], [6.14, 10.162, 20.154], [4.77, 4.908, 22.016], [3.3, 8.404, 23.404], [8.907, 8.488, 18.024], [4.766, 6.609, 18.449], [8.548, 4.912, 23.396], [10.032, 10.104, 18.526], [5.882, 10.158, 22.296], [1.22, 3.144, 20.034], [8.918, 5.141, 17.861], [1.064, 5.182, 18.096], [2.044, 1.416, 21.819], [4.768, 8.406, 22.013], [8.655, 10.148, 20.002], [7.257, 6.663, 23.774], [4.6, 2.964, 16.297], [0.638, 6.662, 22.304], [5.886, 6.658, 22.301], [3.303, 4.905, 23.409], [3.001, 1.748, 16.416], [4.11, 6.652, 16.481], [6.076, 8.418, 18.173], [8.896, 1.155, 17.936], [6.488, 0.74, 15.709], [0.845, 6.737, 20.117], [3.386, 1.299, 14.494], [2.286, 8.382, 16.179], [5.532, 3.648, 13.856], [9.551, 7.174, 14.356], [3.921, 10.386, 16.683], [3.101, 7.305, 11.732], [10.253, 3.182, 17.763], [3.578, 1.926, 18.517], [0.354, 6.952, 16.222], [8.269, 7.553, 9.833], [6.047, 7.086, 15.245], [2.255, 5.061, 15.276]]}, "structure_after_r2SCAN": {"cell_angstrom": [10.5, 10.5, 29.0], "elements": "Si O O Si O O O O O O O O O O Si O O O O Si O Si O Si O O O Si O O Si O Si Si O O O O O Si O O Si Si Si Si Si O O O O O O Si Si O O O Si Si Si Si O O O O O O Si Si O O O O Hf O O Hf Hf O O Hf O O O O O Hf Hf O O Hf Hf O O Hf O O O O O Hf O O O Hf Hf Hf O O Hf O O O Hf O O O O O O O O Hf O Hf Hf Hf Hf O O O O O O O O Hf Hf Hf Hf O O O Tl O O La Tl Tl O O La O O Tl Tl Tl", "tags": "10011111001101001000000010101101100110010001010000011001001111001111100122122122222111111222112121112121222112121222112211221121211122121222111111111111111111", "positions_angstrom": [[5.411, 5.088, 9.798], [6.033, 1.217, 6.206], [3.886, 8.082, 8.522], [2.962, 3.311, 10.874], [1.625, 0.86, 12.421], [0.589, 6.38, 11.762], [0.046, 0.797, 9.196], [6.752, 4.292, 10.355], [4.447, 2.524, 7.932], [1.002, 2.716, 5.169], [3.53, 2.722, 12.275], [7.963, 2.079, 11.278], [8.086, 0.843, 7.892], [1.498, 7.788, 9.667], [3.244, 1.565, 8.462], [6.092, 9.52, 7.738], [1.529, 3.986, 11.215], [9.304, 9.105, 7.941], [6.905, 5.936, 5.934], [1.547, 9.244, 5.773], [5.449, 5.414, 8.185], [9.769, 4.477, 8.402], [0.288, 3.91, 7.301], [2.596, 6.413, 5.896], [6.873, 10.436, 12.233], [10.462, 9.365, 5.494], [8.385, 10.121, 10.174], [6.982, 0.121, 6.908], [4.692, 5.853, 13.2], [4.043, 4.32, 10.22], [2.14, 1.703, 5.784], [9.288, 4.372, 11.502], [4.594, 6.931, 12.049], [4.805, 9.402, 8.709], [7.857, 9.764, 5.84], [8.877, 3.366, 9.141], [5.366, 8.312, 12.51], [8.753, 5.523, 7.711], [1.642, 5.239, 5.298], [3.11, 1.256, 12.916], [5.622, 3.816, 6.033], [9.032, 7.354, 5.877], [8.516, 5.862, 6.147], [8.254, 0.491, 11.542], [4.952, 2.414, 6.382], [0.544, 10.221, 12.852], [9.152, 8.893, 6.305], [4.192, 6.049, 5.876], [2.104, 0.169, 5.232], [2.278, 7.878, 5.191], [9.487, 4.816, 5.286], [2.818, 2.022, 9.927], [0.803, 8.931, 11.877], [5.515, 5.344, 6.549], [2.284, 7.912, 8.273], [5.32, 9.577, 10.231], [2.138, 6.531, 7.451], [2.01, 1.713, 7.42], [9.253, 0.09, 8.789], [1.53, 7.646, 11.276], [0.258, 4.965, 11.048], [8.185, 3.515, 10.59], [3.814, 0.082, 8.3], [1.738, 9.137, 7.376], [0.103, 5.322, 9.483], [9.519, 0.269, 12.527], [5.341, 6.485, 10.635], [4.229, 0.189, 12.388], [5.439, 9.783, 11.832], [0.465, 4.179, 5.711], [3.65, 2.209, 5.434], [0.728, 9.73, 14.365], [6.972, 10.472, 23.693], [1.724, 3.461, 23.71], [1.96, 8.705, 19.704], [1.724, 10.465, 23.698], [4.167, 6.958, 23.759], [4.564, 10.346, 18.484], [5.596, 3.461, 22.219], [9.411, 3.465, 23.756], [6.971, 3.468, 23.686], [0.351, 10.466, 22.226], [9.413, 6.968, 23.75], [1.19, 3.24, 16.026], [5.872, 6.948, 20.046], [0.738, 8.86, 18.086], [3.519, 4.933, 18.662], [7.361, 5.27, 19.496], [7.286, 1.71, 19.554], [1.724, 6.968, 23.709], [4.167, 3.456, 23.754], [0.353, 3.467, 22.235], [1.841, 5.357, 19.655], [5.966, 5.293, 17.955], [9.736, 5.216, 21.941], [7.248, 8.679, 19.584], [1.76, 8.713, 21.747], [3.1, 10.485, 19.88], [5.867, 1.592, 18.024], [0.536, 10.465, 20.119], [7.008, 8.715, 21.742], [9.878, 7.011, 18.102], [9.735, 8.717, 21.935], [8.34, 3.473, 19.605], [1.763, 5.218, 21.754], [8.266, 8.716, 23.324], [3.016, 1.708, 23.332], [4.876, 3.544, 18.156], [3.086, 6.986, 19.952], [7.01, 5.223, 21.737], [1.831, 1.581, 19.647], [4.167, 10.458, 23.757], [5.812, 3.419, 20.008], [9.413, 10.466, 23.749], [8.263, 1.716, 23.32], [7.007, 1.716, 21.735], [0.899, 1.241, 17.867], [8.411, 7.0, 19.753], [9.735, 1.719, 21.936], [4.48, 1.709, 21.935], [3.345, 8.651, 18.232], [5.868, 10.468, 20.093], [4.485, 5.212, 21.944], [3.016, 8.708, 23.332], [8.642, 8.786, 17.946], [4.482, 6.88, 18.441], [8.263, 5.216, 23.324], [9.757, 10.401, 18.449], [5.597, 10.462, 22.224], [0.931, 3.446, 19.942], [8.648, 5.428, 17.793], [0.824, 5.501, 17.982], [1.76, 1.72, 21.747], [4.484, 8.71, 21.941], [8.384, 10.442, 19.926], [6.973, 6.967, 23.703], [4.286, 3.242, 16.216], [0.354, 6.966, 22.232], [5.602, 6.962, 22.229], [3.019, 5.209, 23.337], [2.687, 2.019, 16.37], [3.862, 6.923, 16.444], [5.822, 8.722, 18.11], [8.631, 1.466, 17.889], [5.922, 0.784, 15.578], [0.554, 7.034, 20.038], [3.18, 1.436, 14.481], [2.114, 8.603, 16.142], [5.457, 3.718, 13.873], [9.28, 7.953, 14.391], [3.622, 10.654, 16.669], [3.047, 7.398, 11.751], [9.97, 3.463, 17.699], [3.285, 2.243, 18.451], [0.049, 7.283, 16.148], [8.282, 7.557, 9.943], [5.961, 6.843, 15.381], [1.902, 5.316, 15.155]]}, "run_times": ["melt and quench of 2 cells with the learned potential PET-MAD, 64 runs (158 atoms): 2,806 to 4,915 s each on 4 vCPUs (AMD EPYC, Intel Xeon).", "r²SCAN relaxation, 125 runs (158 atoms): 82 to 870 s each on 16 vCPUs (AMD EPYC, Intel Xeon).", "HSE06 single point, 4 runs (158 atoms): 416 to 994 s each on 16 vCPUs (AMD EPYC, Intel Xeon)."]}